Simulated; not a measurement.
{"formula": "Sr2YGeS5", "space_group": "Cmc2_1", "property": "band gap", "method": {"name": "HSE06, without phonons or spin–orbit coupling", "program": "dft", "known_error": "In our tests HSE06 closed several narrow gaps, of up to 0.3 eV, and an optical one of 0.75 eV. A zero can also be false where the real crystal has a lower symmetry."}, "notes": ["The calculation keeps the crystal's symmetry, so it could miss a gap that needs orbitals or charges to order, or atoms to pair."], "values": {"band_gap_eV": 0.0}, "structure": {"cell": {"a": 4.203, "b": 17.405, "c": 12.071}, "sites": [["Sr", "4a", 0, 0.1168, 0], ["Sr", "4a", 0, 0.1241, 0.3548], ["Y", "4a", 0, 0.2054, 0.656], ["Ge", "4a", 0, 0.4471, 0.2445], ["S", "4a", 0, 0.0409, 0.6646], ["S", "4a", 0, 0.2962, 0.0107], ["S", "4a", 0, 0.3189, 0.3111], ["S", "4a", 0, 0.3552, 0.6756], ["S", "4a", 0, 0.4983, 0.9128]], "relaxed_in": "r²SCAN", "starting_structure": "a calculated one from the Alexandria database"}, "ground_state": {"method": "r²SCAN", "program": "dft", "energy_above_hull_meV_per_atom": 64, "band_gap_eV": 0.0, "magnetic_order": "none"}, "run_times": {"this_property": ["HSE06 single point with band energies (18 atoms, 60 k-points, bands at 6 k-points): 5.4 min on 32 vCPUs (AMD EPYC)."]}}